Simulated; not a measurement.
{"formula": "Tl2TiCl5", "space_group": "Pmmm", "property": "effective masses", "method": {"name": "r²SCAN+U+rVV10 without spin–orbit coupling or phonons, as the bare bands' conductivity masses, averaged over each edge's carriers at 300 K", "program": "The DFT code and BoltzTraP2 26.3.1"}, "notes": ["A carrier's mass is the harmonic mean over directions.", "The distance to the next band is the least at one k-point, among the states within 0.1 eV of the edge.", "The moments are held in their order, which a real crystal may have lost at 300 K. Another order, even of nearly the same energy, can halve or double a heavy mass.", "Values are capped at 50 mₑ. A heavier mass is only rough, and the interpolation's noise can make it far too light.", "These masses can depend strongly on the U, and with the same U two codes differed by a quarter in one of our tests. Real carriers in such a crystal may hop as small polarons, which are left out.", "The remaining notes are on the crystal's structure and ground state.", "In our tests on five chlorides and bromides, the gap in r²SCAN with a U was up to 1.5 eV too narrow.", "r²SCAN+U+rVV10 can choose the wrong magnetic order, or give one to a crystal that really has none.", "A U can give moments to a compound with one d electron that really has none, as it does the metal SrVO₃, and VO₂, whose ions really pair.", "With a U, an order of the d orbitals can distort a crystal far more than it really does."], "caution": "Some of these results are doubtful; see the notes after them.", "values": {"electron_mass_mₑ": 11, "electron_masses_by_direction_mₑ": {"along a": 4.6, "along c": 28, "along b": 37}, "electron_density_of_states_mass_mₑ": 8.2, "effective_density_of_conduction_states_at_300_K_per_cm3": 5.8e+20, "distance_to_the_next_conduction_band_of_its_spin_eV": 0.12, "hole_mass_mₑ": 10, "hole_masses_by_direction_mₑ": {"along b": 5.5, "along a": 8.8, "along c": "over 50"}, "hole_density_of_states_mass_mₑ": 7.6, "effective_density_of_valence_states_at_300_K_per_cm3": 5.2e+20, "distance_to_the_next_valence_band_of_its_spin_eV": 1.21}, "structure": {"cell": {"a": 4.826, "b": 6.893, "c": 6.955}, "sites": [["Tl", "1a", 0, 0, 0], ["Tl", "1g", 0, 0.5, 0.5], ["Ti", "1d", 0.5, 0, 0.5], ["Cl", "1c", 0, 0, 0.5], ["Cl", "4v", 0.5, 0.2448, 0.2533]], "relaxed_in": "r²SCAN+U+rVV10 (U = 1.4 eV on Ti)", "starting_structure": "a calculated one, made by putting other elements into a structure from the Materials Project or the Crystallography Open Database and relaxing it with the learned potential PET-OMat"}, "ground_state": {"method": "r²SCAN+U+rVV10", "program": "dft", "energy_above_hull_meV_per_atom": 35, "magnetic_order": "antiferromagnetic"}, "notes_on_the_results": {"notes": ["Holes: 5.48 mₑ along b, 8.75 along a and 380 along c, with a harmonic mean of 10.0. Their density-of-states mass, with all bands and valleys, is 7.55 mₑ. At the edge's own wavevector, the next band of its spin lies 1.29 eV lower. Among the states within 0.1 eV of the edge, that vertical distance falls to about 1.21 eV.", "The magnetic cell is twice as large as the crystal's primitive cell. That folds the bands, so the next band can be the same one, brought from another wavevector.", "The remaining notes are on the crystal's structure and ground state.", "The crystal's structure is within 0.1 Å of space group P4/mmm.", "The crystal's relaxation began in space group P4/mmm with 8 atoms in the primitive cell, and didn't keep that symmetry."], "on_the_method": {"known_error": "We have no test on magnets or on bands as narrow as its electrons' and holes', whose masses depend strongly on the functional and the U, and whose real carriers often hop as small polarons."}}, "run_times": {"this_property": ["r²SCAN+U+rVV10 single point with band energies, 4 runs (16 atoms, 105 k-points, spin-polarised): from 7 s (bands at 27 k-points) to 1.9 min (bands at 320 k-points) on 16 vCPUs, summing to 3.6 min.", "BoltzTraP2, band interpolation and Boltzmann transport (16 atoms, 6 bands, 150 irreducible k-points): 3 s on 4 vCPUs (AMD EPYC).", "Together these used 58 vCPU-minutes."]}}